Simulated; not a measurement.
{"formula": "Lu6IrO12", "space_group": "R-3", "property": "infrared spectrum", "method": {"name": "r²SCAN, from the harmonic vibrations at Γ and the Born charges, with those charges from Berry phases, and with the electronic permittivity in HSE06", "program": "dft", "known_error": "In our tests of r²SCAN on 200 measured infrared and Raman lines of 41 crystals, half of the frequencies were within 1.6% and nine in ten within 7%, soft ones worst, but no intensity was compared with a measurement; none of those tests was on a magnet."}, "notes": ["In our tests HSE06's electronic permittivity was 5% below the measured one in MnO, and 7 to 25% below PBEsol+U's in four oxides.", "By symmetry, the optical modes are 9Ag + 9Eg, seen in Raman spectra alone; and 9Au + 9Eu, seen in infrared spectra alone.", "Only a few kinds of bond are examined in naming a mode's motion, so it may also stretch others.", "The magnetic order has less symmetry than the atoms, and the modes are averaged over its domains, so any splitting that it causes is left out.", "The lines are at their harmonic, transverse frequencies. Stability away from Γ wasn't calculated. Intensities are areas, averaged over directions and for a mole of the formula as it's written. A relative one has the largest as 100, and is null where symmetry forbids the line. Brackets give the direction of the field that is absorbed. Only the main shares of the kinetic energy are given.", "The values leave out spin–orbit coupling.", "The remaining notes are on the crystal's structure and ground state.", "With spin–orbit coupling a gap in r²SCAN is usually too narrow, so it needn't be nearer the real one than the gap without.", "The magnetic orders were compared without spin–orbit coupling, which is strong on Ir, and can change which is lowest.", "r²SCAN can choose the wrong magnetic order, or give one to a crystal that really has none."], "caution": "The crystal's structure or ground state is in some doubt; see the notes after the results.", "structure": {"cell": {"a": 9.59, "c": 9.107}, "sites": [["Lu", "18f", 0.0408, 0.2541, 0.6431], ["Ir", "3a", 0, 0, 0], ["O", "18f", 0.0311, 0.2217, 0.399], ["O", "18f", 0.0381, 0.1879, 0.8871]], "relaxed_in": "r²SCAN", "starting_structure": "a guess, made by putting other elements into another crystal's structure, and relaxing or resizing it with learned potentials"}, "values": {"infrared_active_lines": 18, "strongest_line_cm-1": 352, "its_intensity_km_per_mol": 5665, "total_intensity_km_per_mol": 19075, "highest_polar_longitudinal_frequency_cm-1": 695, "lines": [{"frequency_cm-1": 83, "symmetry": "Eg", "relative_intensity": null, "raman_active": true, "kinetic_energy": "Lu 94%"}, {"frequency_cm-1": 94, "symmetry": "Au (∥ c)", "relative_intensity": 0, "raman_active": false, "kinetic_energy": "Lu 95%"}, {"frequency_cm-1": 106, "symmetry": "Eu (⊥ c)", "relative_intensity": 5, "raman_active": false, "kinetic_energy": "Lu 79%"}, {"frequency_cm-1": 108, "symmetry": "Ag", "relative_intensity": null, "raman_active": true, "kinetic_energy": "Lu 95%"}, {"frequency_cm-1": 117, "symmetry": "Eg", "relative_intensity": null, "raman_active": true, "kinetic_energy": "Lu 97%"}, {"frequency_cm-1": 124, "symmetry": "Ag", "relative_intensity": null, "raman_active": true, "kinetic_energy": "Lu 96%"}, {"frequency_cm-1": 142, "symmetry": "Eu (⊥ c)", "relative_intensity": 15, "raman_active": false, "kinetic_energy": "Lu 40%, Ir 33%, O 27%"}, {"frequency_cm-1": 152, "symmetry": "Au (∥ c)", "relative_intensity": 3, "raman_active": false, "kinetic_energy": "Ir 64%, Lu 27%"}, {"frequency_cm-1": 156, "symmetry": "Ag", "relative_intensity": null, "raman_active": true, "kinetic_energy": "Lu 89%"}, {"frequency_cm-1": 165, "symmetry": "Eu (⊥ c)", "relative_intensity": 3, "raman_active": false, "kinetic_energy": "Lu 93%"}, {"frequency_cm-1": 183, "symmetry": "Au (∥ c)", "relative_intensity": 0, "raman_active": false, "kinetic_energy": "Lu 93%"}, {"frequency_cm-1": 188, "symmetry": "Eg", "relative_intensity": null, "raman_active": true, "kinetic_energy": "Lu 75%, O 25%"}, {"frequency_cm-1": 241, "symmetry": "Ag", "relative_intensity": null, "raman_active": true, "kinetic_energy": "O 84%, Lu 16%"}, {"frequency_cm-1": 246, "symmetry": "Eg", "relative_intensity": null, "raman_active": true, "kinetic_energy": "O 74%, Lu 26%"}, {"frequency_cm-1": 276, "symmetry": "Eu (⊥ c)", "relative_intensity": 6, "raman_active": false, "kinetic_energy": "O 86%"}, {"frequency_cm-1": 280, "symmetry": "Au (∥ c)", "relative_intensity": 32, "raman_active": false, "kinetic_energy": "O 92%"}, {"frequency_cm-1": 344, "symmetry": "Au (∥ c)", "relative_intensity": 42, "raman_active": false, "kinetic_energy": "O 93%"}, {"frequency_cm-1": 344, "symmetry": "Eg", "relative_intensity": null, "raman_active": true, "kinetic_energy": "O 97%"}, {"frequency_cm-1": 352, "symmetry": "Eu (⊥ c)", "relative_intensity": 100, "raman_active": false, "kinetic_energy": "O 88%"}, {"frequency_cm-1": 360, "symmetry": "Ag", "relative_intensity": null, "raman_active": true, "kinetic_energy": "O 100%"}, {"frequency_cm-1": 382, "symmetry": "Eu (⊥ c)", "relative_intensity": 17, "raman_active": false, "kinetic_energy": "O 89%"}, {"frequency_cm-1": 386, "symmetry": "Au (∥ c)", "relative_intensity": 8, "raman_active": false, "kinetic_energy": "O 97%"}, {"frequency_cm-1": 396, "symmetry": "Eg", "relative_intensity": null, "raman_active": true, "kinetic_energy": "O 98%"}, {"frequency_cm-1": 400, "symmetry": "Ag", "relative_intensity": null, "raman_active": true, "kinetic_energy": "O 99%"}, {"frequency_cm-1": 419, "symmetry": "Au (∥ c)", "relative_intensity": 2, "raman_active": false, "kinetic_energy": "O 95%"}, {"frequency_cm-1": 422, "symmetry": "Eg", "relative_intensity": null, "raman_active": true, "kinetic_energy": "O 99%"}, {"frequency_cm-1": 438, "symmetry": "Eu (⊥ c)", "relative_intensity": 42, "raman_active": false, "kinetic_energy": "O 94%"}, {"frequency_cm-1": 488, "symmetry": "Ag", "relative_intensity": null, "raman_active": true, "kinetic_energy": "O 99%"}, {"frequency_cm-1": 528, "symmetry": "Au (∥ c)", "relative_intensity": 9, "raman_active": false, "kinetic_energy": "O 98%"}, {"frequency_cm-1": 558, "symmetry": "Ag", "relative_intensity": null, "raman_active": true, "kinetic_energy": "O 99%"}, {"frequency_cm-1": 563, "symmetry": "Eu (⊥ c)", "relative_intensity": 18, "raman_active": false, "kinetic_energy": "O 96%", "motion": "stretches Ir–O"}, {"frequency_cm-1": 581, "symmetry": "Eg", "relative_intensity": null, "raman_active": true, "kinetic_energy": "O 100%", "motion": "stretches Ir–O"}, {"frequency_cm-1": 596, "symmetry": "Eu (⊥ c)", "relative_intensity": 25, "raman_active": false, "kinetic_energy": "O 97%"}, {"frequency_cm-1": 600, "symmetry": "Au (∥ c)", "relative_intensity": 10, "raman_active": false, "kinetic_energy": "O 96%"}, {"frequency_cm-1": 659, "symmetry": "Eg", "relative_intensity": null, "raman_active": true, "kinetic_energy": "O 99%"}, {"frequency_cm-1": 714, "symmetry": "Ag", "relative_intensity": null, "raman_active": true, "kinetic_energy": "O 100%", "motion": "stretches Ir–O"}]}, "ground_state": {"method": "r²SCAN", "program": "dft", "energy_above_hull_meV_per_atom": 0, "magnetic_order": "antiferromagnetic"}, "notes_on_the_results": {"notes": ["The Born charges, as means over directions and each element's atoms, are 3.97 for Lu, 7.18 for Ir and −2.58 for O. A line's dipole needn't follow from the mean Born charges, since their principal values run from −4.37 to −1.46 for O.", "The remaining notes are on the crystal's structure and ground state.", "The ground state's band edges weren't searched for again with spin–orbit coupling, so its gap with that may be too wide.", "Without a U, the gap in r²SCAN of a compound with moments on an open d shell can be several times too narrow."]}, "run_times": {"this_property": ["r²SCAN finite-difference Γ-point phonons with their ground state (38 atoms, 60 k-points, spin-polarised): 4.1 h on 16 vCPUs (AMD EPYC).", "r²SCAN single point with Berry-phase polarisation, 58 runs (38 atoms, 108 k-points, spin-polarised): 15 to 28 min each on 16 vCPUs (AMD EPYC), summing to 21 h.", "HSE06 single point (38 atoms, 18 k-points, spin-polarised): 2.6 min on 16 vCPUs (AMD EPYC).", "HSE06 DFPT permittivity and Born charges with their ground state (38 atoms, 18 k-points, spin-polarised): 2.0 h on 32 vCPUs (AMD EPYC).", "Together these used 462 vCPU-hours."]}}